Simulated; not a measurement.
{"title": "On MgCl₂(10-14), one Mg atom takes 1 CNCH₃", "sort": "ligand addition", "process": "A model of a step in thermal atomic layer etching. Materials and reagents are varied systematically, so this pair needn't be a known or workable etch.", "surface": "MgCl₂(10-14). The reacting atom is one of the top Mg atoms, chosen for its low coordination. It starts with 5 Cl as neighbours, of which no Cl is terminal.", "notation": "Each energy is that of its equation's right side less the left, so it's negative where energy is released. What isn't in square brackets is a gas.", "series": [{"series": "On chlorides, heavier halides and chlorinated surfaces, a metal atom takes 1 CNCH₃", "what_changes": "the surface", "here": "MgCl₂(10-14)"}, {"series": "On the (10-14) face of a dichloride of the CdCl₂ type, a metal atom takes 1 CNCH₃", "what_changes": "the compound", "here": "MgCl₂"}, {"series": "On MgCl₂(10-14), one Mg atom takes 1 of a neutral base", "what_changes": "the ligand", "here": "CNCH₃"}, {"series": "On MgCl₂(10-14), one Mg atom takes one CNCH₃ after another", "what_changes": "their number", "here": 1}], "method": {"slab": "The slab was cut from the crystal, at r²SCAN+rVV10's lattice, as a stoichiometric and nonpolar one whose ending the learned potential PET-MAD chose. Both its sides were relaxed in r²SCAN+rVV10 before its lowest atoms were held. For this record DFT relaxed all but the 18 held atoms of the slab's 72 (Mg₂₄Cl₄₈), in a periodic cell of 13.03 by 13.03 Å at 113° (1.56 nm²) that is 27.5 Å high.", "dft": "Plane-wave PAW DFT in our DFT code, with a cutoff of 570 eV (around which the plane waves fade out), the Γ point alone, Gaussian smearing of 0.02 eV and a dipole correction. Each gas is one molecule in a box, at the same cutoff. Structures were converged on r²SCAN+rVV10's own forces, to 0.03 eV/Å unless a doubt says otherwise, by our optimiser, in which a learned potential only chooses the next point. Each energy is then a single point with a search for lower electronic states, magnetic ones included. The values in HSE06-D3(BJ), rev-vdW-DF2, RPBE and ωB97M-V are such single points on r²SCAN+rVV10's structures, and not those methods' own minima or saddles. RPBE has no dispersion term, so can put a state that dispersion binds, as it does a large adsorbed molecule, far too high.", "search": "Each changed surface was searched with the potential PET-MAD-S 1.6, learned from r²SCAN without spin, with D3(BJ) added, in 144 to 480 relaxations from random starts, short hot dynamics, ligands placed anew and hops of anions. Only forms in which every ligand is whole and bonded to the reacting atom, and no other metal atom has moved by over 1.6 Å, were counted. Those counts include a deeper search, from new starts and with more moves of anions, for the surface without its Mg atom and 2 Cl. The vacancy was also searched without the limit on moves, which gained 0.1 eV at most. Molecules' shapes and spins were searched with the learned potential OrbMol-v2. DFT relaxed the lowest one or few of each, and its own lowest is given. A lower form may exist.", "crystal": "The bulk crystal is MgCl₂ in the space group R-3m, relaxed in r²SCAN+rVV10, with a 7×7×7 mesh of k-points."}, "known_errors": ["This sort of step hasn't been checked against measurements on surfaces.", "A search with twice the effort and another seed led DFT to a form of one of the changed surfaces over 0.1 eV lower in 11 of 46 repeated cases (by up to 1.33 eV). Those repeats were made without any deeper search. On halides, slabs with 1.5 to 2.1 times the atoms changed 12 cases' energies by 0.076 eV on average (2.1% of their mean size), and by at most 0.22. VASP, on the same structures and where it found the same total moments, changed 26 cases' energies by 0.035 eV on average (1.3% of their mean size), and by at most 0.18. A finer k-mesh changed 24 cases' energies by 0.007 eV on average (0.2% of their mean size), and by at most 0.08.", "With two or more ligands on the atom, one search alone can miss a far lower form. ", "Molecules and crystals passed our check of the changes between like cases, against measured or tabulated enthalpies, which include the vibrations that these energies lack. r²SCAN+rVV10's mean errors, with their shares of the enthalpies' mean size, were 0.17 eV (5%) for 19 sublimations of halides, 0.10 eV (9%) for 13 gaseous dimers and adducts, 0.31 eV (33%) for 9 gas reactions that each exchange two to four F for Cl (half of it from InF₃ alone) and 0.33 eV (35%) for 4 reactions that form gaseous acetylacetonates. In the first two groups its values mostly lie above the enthalpies. On r²SCAN+rVV10's structures the four shares were 4, 8, 50 and 52% in HSE06-D3(BJ); 11, 10, 39 and 46% in rev-vdW-DF2; 43, 42, 41 and 53% in RPBE; 4, 5, 35 and 24% in ωB97M-V.", "Energies are electronic ones, extrapolated to no smearing, with no zero-point, thermal or entropy terms and no spin–orbit coupling. They hold for this slab and coverage, and the slab's size wasn't varied for this case.", "These are differences between minima. No barrier was calculated, nor any decomposition of the ligands, and each gas is the one written molecule, though some would condense or form larger ones."], "values": [{"quantity": "energy to take up the last ligand", "definition": "[the starting surface] + CNCH₃ → [the surface with 1 CNCH₃ on its Mg atom]", "eV": {"r²SCAN+rVV10": -0.88, "HSE06-D3(BJ)": -0.88, "rev-vdW-DF2": -0.84, "RPBE": -0.53, "ωB97M-V": -0.84}, "agreement": "The 4 methods with dispersion agree on the sign, and span 0.04 eV, or 5% of r²SCAN+rVV10's value. RPBE, without dispersion, has the same sign as r²SCAN+rVV10."}, {"quantity": "energy for the atom to leave with its ligands", "definition": "[the surface with 1 CNCH₃ on its Mg atom] → [the surface without its Mg atom and 2 Cl] + MgCl₂(CNCH₃)", "eV": {"r²SCAN+rVV10": 3.16, "HSE06-D3(BJ)": 3.27, "rev-vdW-DF2": 2.88, "RPBE": 1.62, "ωB97M-V": 3.21}, "agreement": "The 4 methods with dispersion agree on the sign, and span 0.39 eV, or 12% of r²SCAN+rVV10's value. RPBE, without dispersion, has the same sign as r²SCAN+rVV10."}, {"quantity": "energy for the atom to leave as its plain halide", "definition": "[the starting surface] → [the surface without its Mg atom and 2 Cl] + MgCl₂", "eV": {"r²SCAN+rVV10": 3.39, "HSE06-D3(BJ)": 3.48, "rev-vdW-DF2": 3.07, "RPBE": 1.98, "ωB97M-V": 3.39}, "agreement": "The 4 methods with dispersion agree on the sign, and span 0.41 eV, or 12% of r²SCAN+rVV10's value. RPBE, without dispersion, has the same sign as r²SCAN+rVV10."}, {"quantity": "energy of the whole removal from this site", "definition": "[the starting surface] + CNCH₃ → [the surface without its Mg atom and 2 Cl] + MgCl₂(CNCH₃)", "eV": {"r²SCAN+rVV10": 2.27, "HSE06-D3(BJ)": 2.39, "rev-vdW-DF2": 2.04, "RPBE": 1.09, "ωB97M-V": 2.37}, "agreement": "The 4 methods with dispersion agree on the sign, and span 0.35 eV, or 15% of r²SCAN+rVV10's value. RPBE, without dispersion, has the same sign as r²SCAN+rVV10."}, {"quantity": "energy of the whole removal from the bulk crystal", "definition": "[one Mg atom's share of the bulk crystal] + CNCH₃ → MgCl₂(CNCH₃)", "eV": {"r²SCAN+rVV10": 1.6, "HSE06-D3(BJ)": 1.7, "rev-vdW-DF2": 1.39, "RPBE": 0.63, "ωB97M-V": 1.68}, "agreement": "The 4 methods with dispersion agree on the sign, and span 0.31 eV, or 19% of r²SCAN+rVV10's value. RPBE, without dispersion, has the same sign as r²SCAN+rVV10."}], "states": {"about": "All of these are r²SCAN+rVV10's, unless a key names another method. An atom's number is its place in the cell, and a bonded neighbour is any atom within about 1.3 times the sum of the covalent radii. A slab's gap and edges are those of the whole thin slab at its k-points, surface states and underside included, so they aren't the material's own. Where a molecule has no bound empty level, its LUMO is a state of its box. The dipole is the whole cell's, and is positive where its positive end is on top. Numbers differ from state to state. Positions are those of the reacting atom, its ligands and their bonded neighbours, or of the atoms around a vacancy, with the vacuum along +z.", "each": [{"state": "the starting surface", "formula": "Mg₂₄Cl₄₈", "bonded_neighbours_Å": {"Mg24": "Cl66 2.39, Cl61 2.39, Cl48 2.44, Cl58 2.56, Cl59 2.56"}, "bonds_that_tie_it_to_the_surface_Å": {"Mg24": [2.39, 2.39, 2.44, 2.56, 2.56]}, "bader_charges_e": {"Mg24": 1.74}, "gap_eV": {"r²SCAN+rVV10": 6.11, "HSE06-D3(BJ)": 6.69}, "band_edges_from_the_vacuum_eV": {"r²SCAN+rVV10": {"highest_filled": -7.84, "lowest_empty": -1.73}, "HSE06-D3(BJ)": {"highest_filled": -8.43, "lowest_empty": -1.74}}, "dipole_e_Å": 0.01, "positions_Å": "Mg24 9.83 1.74 13.87; Cl48 9.98 1.96 11.45; Cl58 9.31 4.24 13.98; Cl59 12.34 2.24 13.98; Cl61 10.53 -0.49 14.39; Cl66 7.51 1.51 14.39"}, {"state": "the surface with 1 CNCH₃ on its Mg atom", "formula": "Mg₂₄C₂H₃NCl₄₈", "other_starts_relaxed_by_dft_lie_higher_by_eV": [0.02], "bonded_neighbours_Å": {"Mg24": "C73 2.27, Cl66 2.41, Cl61 2.41, Cl48 2.57, Cl58 2.67, Cl59 2.68"}, "bonds_that_tie_it_to_the_surface_Å": {"Mg24": [2.41, 2.41, 2.57, 2.67, 2.68]}, "ligands'_bonds_to_metal_atoms_Å": ["CNCH₃: C73–Mg24 2.27"], "rise_from_its_starting_place_Å": 0.36, "bader_charges_e": {"Mg24": 1.74, "C73": 0.84, "sum over the ligands": 0.01}, "gap_eV": {"r²SCAN+rVV10": 5.82, "HSE06-D3(BJ)": 6.66}, "band_edges_from_the_vacuum_eV": {"r²SCAN+rVV10": {"highest_filled": -7.14, "lowest_empty": -1.32}, "HSE06-D3(BJ)": {"highest_filled": -7.74, "lowest_empty": -1.08}}, "dipole_e_Å": 0.61, "positions_Å": "Mg24 9.90 1.85 14.23; Cl48 9.99 1.98 11.66; Cl58 9.25 4.42 13.96; Cl59 12.53 2.26 13.96; Cl61 10.60 -0.45 14.46; Cl66 7.51 1.59 14.46; C73 10.52 2.77 16.21; N74 11.07 3.58 16.84; C75 11.80 4.65 17.40; H76 11.31 5.58 17.13; H77 11.83 4.54 18.48; H78 12.80 4.63 16.99"}, {"state": "CNCH₃", "formula": "C₂H₃N", "bader_charges_e": {"C1": 0.94}}, {"state": "the surface without its Mg atom and 2 Cl", "formula": "Mg₂₃Cl₄₆", "bonded_neighbours_Å": {"Cl46": "Mg20 2.39, Mg17 2.39", "Cl63": "Mg23 2.30, Mg17 2.50", "Cl57": "Mg15 2.29, Mg20 2.50", "Mg17": "Cl46 2.39, Cl63 2.50, Cl49 2.51, Cl56 2.58, Cl44 2.59, Cl32 2.61", "Mg23": "Cl63 2.30, Cl62 2.34, Cl56 2.39, Cl54 2.40", "Mg15": "Cl57 2.29, Cl59 2.34, Cl47 2.39, Cl58 2.40", "Cl56": "Mg23 2.39, Mg14 2.50, Mg17 2.58", "Mg14": "Cl44 2.46, Cl31 2.47, Cl40 2.47, Cl56 2.50, Cl41 2.53, Cl54 2.54"}, "gap_eV": {"r²SCAN+rVV10": 5.61, "HSE06-D3(BJ)": 6.21}, "dipole_e_Å": 0.23, "positions_Å": "Mg14 6.40 6.47 11.41; Mg15 13.34 -0.01 13.90; Mg17 9.42 4.27 11.63; Mg23 6.79 4.21 13.86; Cl46 9.98 1.95 11.47; Cl56 6.86 4.01 11.48; Cl57 12.39 2.07 14.11; Cl63 9.07 4.16 14.10"}, {"state": "MgCl₂(CNCH₃)", "formula": "MgC₂H₃NCl₂", "bonded_neighbours_Å": {"Mg1": "Cl3 2.21, Cl2 2.21, C4 2.23"}, "bader_charges_e": {"Mg1": 1.71, "Cl2": -0.87, "Cl3": -0.87, "C4": 0.84}, "homo_lumo_gap_eV": {"r²SCAN+rVV10": 4.45, "HSE06-D3(BJ)": 5.49}, "positions_Å": "Mg1 8.04 7.94 7.98; Cl2 6.80 8.43 6.22; Cl3 9.44 6.51 8.89; C4 7.78 9.62 9.42; N5 7.65 10.49 10.17; C6 7.49 11.56 11.08; H7 6.55 11.43 11.62; H8 8.32 11.56 11.78; H9 7.47 12.50 10.53"}, {"state": "MgCl₂", "formula": "MgCl₂", "bonded_neighbours_Å": {"Mg1": "Cl3 2.17, Cl2 2.17"}, "bader_charges_e": {"Mg1": 1.7, "Cl3": -0.85}}]}, "run_times": ["r²SCAN+rVV10 relaxation in our DFT code, with the learned potential PET-MAD choosing the steps, 5 runs (69 to 78 atoms): 32 to 114 s each on 16 vCPUs (AMD EPYC, Intel Xeon).", "r²SCAN+rVV10 single point in our DFT code, with a search for lower electronic states, 5 runs (69 to 78 atoms): 41 to 97 s each on 16 vCPUs (AMD EPYC, Intel Xeon).", "search for low forms with the learned potential PET-MAD and D3(BJ), 5 runs (69 to 78 atoms): 631 to 1,214 s each on 16 vCPUs (AMD EPYC, Intel Xeon).", "search for low forms with the learned potential PET-MAD and D3(BJ) (72 atoms): 711 s on 32 vCPUs (AMD EPYC).", "rev-vdW-DF2 single point in our DFT code, with a search for lower electronic states, 4 runs (69 to 78 atoms): 30 to 83 s each on 16 vCPUs (AMD EPYC, AMD EPYC 9755).", "RPBE single point in our DFT code, with a search for lower electronic states, 4 runs (69 to 78 atoms): 20 to 41 s each on 16 vCPUs (AMD EPYC, AMD EPYC 9755).", "HSE06-D3(BJ) single point in our DFT code, with a search for lower electronic states, 3 runs (69 to 72 atoms): 12 to 16 s each on one H200.", "ωB97M-V single point in our DFT code, with a search for lower electronic states, 3 runs (69 to 72 atoms): 26 to 29 s each on one H200.", "HSE06-D3(BJ) single point in our DFT code, with a search for lower electronic states (78 atoms): 342 s on 16 vCPUs (AMD EPYC 9755).", "ωB97M-V single point in our DFT code, with a search for lower electronic states (78 atoms): 1,154 s on 16 vCPUs (AMD EPYC 9755).", "search for a molecule's low forms with the learned potential OrbMol-v2, 3 runs (3 to 9 atoms): 8 to 24 s each on 8 vCPUs (AMD EPYC).", "r²SCAN+rVV10 relaxation of a molecule in our DFT code, with the learned potential OrbMol-v2 choosing the steps, 3 runs (3 to 9 atoms): 14 to 60 s each on 16 vCPUs (AMD EPYC, Intel Xeon).", "r²SCAN+rVV10 single point of a molecule in our DFT code, with a search for lower electronic states, 3 runs (3 to 9 atoms): 36 to 83 s each on 8 vCPUs (AMD EPYC, Intel Xeon).", "rev-vdW-DF2 single point of a molecule in our DFT code, with a search for lower electronic states, 3 runs (3 to 9 atoms): 24 to 61 s each on 8 vCPUs (AMD EPYC, Intel Xeon).", "RPBE single point of a molecule in our DFT code, with a search for lower electronic states, 3 runs (3 to 9 atoms): 12 to 30 s each on 8 vCPUs (AMD EPYC, Intel Xeon).", "HSE06-D3(BJ) single point of a molecule in our DFT code, with a search for lower electronic states, 2 runs (3 to 6 atoms): 25 to 60 s each on 8 vCPUs (AMD EPYC).", "a run of our DFT code that needed more memory (6 atoms): 106 s on 8 vCPUs (AMD EPYC).", "ωB97M-V single point of a molecule in our DFT code, with a search for lower electronic states (6 atoms): 123 s on 16 vCPUs (AMD EPYC).", "HSE06-D3(BJ) single point of a molecule in our DFT code, with a search for lower electronic states (9 atoms): 13 s on one H100.", "ωB97M-V single point of a molecule in our DFT code, with a search for lower electronic states (9 atoms): 20 s on one H100.", "ωB97M-V single point of a molecule in our DFT code, with a search for lower electronic states (3 atoms): 52 s on 8 vCPUs (AMD EPYC).", "r²SCAN+rVV10 single point of the bulk crystal in our DFT code, with a search for lower electronic states (3 atoms): 4 s on 16 vCPUs (AMD EPYC).", "rev-vdW-DF2 single point of the bulk crystal in our DFT code, with a search for lower electronic states (3 atoms): 4 s on 16 vCPUs (AMD EPYC).", "RPBE single point of the bulk crystal in our DFT code, with a search for lower electronic states (3 atoms): 4 s on 16 vCPUs (AMD EPYC).", "HSE06-D3(BJ) single point of the bulk crystal in our DFT code, with a search for lower electronic states (3 atoms): 69 s on 16 vCPUs (AMD EPYC).", "ωB97M-V single point of the bulk crystal in our DFT code, with a search for lower electronic states (3 atoms): 16 s on one H200."]}